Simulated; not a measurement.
{"material": "amorphous SiO₂/largely crystalline HfO₂ with an oxide layer of 50% Li and 50% Mg", "family": "dipole layers between amorphous silica and largely crystalline hafnia", "design": {"dopant": "Li", "codopant": "Mg", "share": 50}, "added_cations_1e14_per_cm2": {"Li": 3.63, "Mg": 3.63}, "method": "Learned potentials made this structure. NEP89 quenched the two films, and PET-MAD relaxed them, and then, with every mass set to 25 u, melted the middle of the stack at 5000 K, held it at 3200 K for 4.5 ps, cooled it to 1400 K in 9 ps and then to 100 K, and relaxed it. r²SCAN at 500 eV (PAW, Γ point, dipole correction) then relaxed it for up to 12 steps, towards 0.12 eV/Å. Atoms tagged 0 stayed where the potentials put them, and those tagged 2 moved as one body. The undoped stacks' and crystalline oxides' values were calculated beforehand in the DFT code, with the same PAW files. A threshold shift is the vacuum step of a blank, which is the same stack with a layer of HfO₂, less this stack's.", "check_against_measurements": "This method missed its check: for six elements, differences between mean shifts were 0.32 V off, where 0.25 was allowed and predicting no change gives 0.44. That supports a large change's direction, and not its size. The other quantities are unchecked. No measured shift was compared for Li.", "limits": "There is no silicon channel, gate metal or fixed charge, and the layer was put at the interface by hand. The potentials have no explicit long-range electrostatics. PET-MAD's energies favour large dipoles more than r²SCAN's do, so it probably exaggerates differences between layers. The slab's free faces can set its gap. The melt's height is fixed by an assumed volume for each oxide, which the added thickness mostly repeats.", "note": "This is one small glass. Its step scatters from glass to glass by 0.6 to 1.2 V, depending on the layer, so only the mean of many is a prediction. A state's shares are as the DFT code divides it among the atoms, and another division would give other shares.", "zero_of_the_shifts": "The blank only adds HfO₂ to HfO₂, which should shift nothing, yet its vacuum step lies 0.26 ± 0.05 V from that of the stack with no layer, for an unknown cause. So the zero of these shifts is unsure by about that much, and those from the blank were mostly more negative than the measured ones.", "threshold_shift_of_all_cells_V": {"mean": -0.678, "standard_error": 0.085, "cells": 128, "mean_from_the_stack_with_no_layer": -0.414}, "r2SCAN": {"vacuum_step_hafnia_less_silica_eV": 0.601, "slab_gap_eV": 3.724, "highest_filled_state_shares": {"O": 0.95, "Si": 0.0, "Hf": 0.05, "Li": 0.0, "Mg": 0.0}, "lowest_empty_state_shares": {"O": 0.68, "Si": 0.28, "Hf": 0.01, "Li": 0.03, "Mg": 0.0}, "threshold_shift_V": -2.246, "largest_force_left_eV_per_angstrom": 0.049, "dopants": {"Li": {"effective_coordination_number": 3.14, "oxygen_bond_angstrom": 1.959, "share_of_its_oxygens_on_Si": 0.75, "share_of_its_oxygens_on_Hf": 0.5}, "Mg": {"effective_coordination_number": 4.07, "oxygen_bond_angstrom": 1.983, "share_of_its_oxygens_on_Si": 0.47, "share_of_its_oxygens_on_Hf": 0.71}}, "Si_O_Si_bridges": 42, "oxygens_on_one_Si": 13, "O_O_bonds": 0}, "structure_from_the_learned_potentials": {"cell_angstrom": [10.5, 10.5, 28.0], "elements": "O O O O O O Si Si Si O O O Si O Si Si Si Si O O O O O Si O O O Si O O Si O O O Si O O O Si O O Si O O O O O Si Si O Si O O O O O Si O O Si O Si O Si Si Si O O Si O O O O Hf Hf O Hf Hf O O Hf O O O Hf O O O O O O O Hf O Hf O O O O O Hf Hf O O O Hf Hf Hf O Hf O Hf O O O Hf O Hf O O O O O Hf O O O O O Hf O O Hf O Hf O O O Hf O O Hf Hf O Li O Li O Li Mg Mg O O Mg Li Mg O O", "tags": "11001100000011010001100001110101101101101100000100001011100001010101011112222112122221212122212121222122211211112112121221211112221211111111221211111111111111", "positions_angstrom": [[10.437, 5.672, 13.278], [3.011, 5.184, 10.655], [2.245, 6.961, 6.279], [9.739, 0.756, 5.492], [1.62, 1.099, 11.464], [5.838, 10.279, 11.103], [4.377, 3.445, 7.06], [8.325, 4.834, 6.84], [2.793, 5.748, 7.207], [3.972, 4.904, 6.428], [1.731, 2.239, 9.13], [9.006, 8.667, 5.82], [5.492, 10.039, 12.769], [4.865, 8.572, 12.898], [6.05, 4.673, 9.068], [7.905, 9.45, 14.833], [5.438, 9.182, 6.896], [8.047, 7.608, 6.617], [8.058, 1.578, 7.263], [4.021, 4.612, 12.995], [3.776, 7.702, 10.812], [2.16, 9.079, 8.029], [0.265, 2.458, 7.069], [9.608, 6.411, 8.851], [4.755, 3.789, 8.62], [7.148, 4.13, 10.136], [2.599, 7.1, 13.209], [1.055, 10.012, 11.645], [3.973, 8.956, 6.221], [9.982, 3.055, 13.942], [6.451, 1.424, 7.141], [5.226, 5.012, 15.129], [7.513, 5.408, 12.414], [10.213, 9.863, 7.699], [10.467, 4.125, 12.829], [1.547, 3.748, 12.471], [1.187, 9.284, 5.622], [5.499, 6.071, 9.725], [2.995, 4.136, 11.865], [9.506, 5.06, 7.953], [9.024, 6.112, 10.315], [3.796, 4.378, 14.663], [5.422, 9.258, 8.539], [1.712, 4.614, 7.679], [3.032, 2.526, 6.946], [6.487, 8.022, 6.49], [5.645, 2.652, 6.428], [3.873, 6.361, 10.0], [9.346, 2.083, 6.403], [3.34, 6.514, 8.52], [2.411, 8.58, 6.493], [6.914, 4.845, 7.687], [6.603, 10.174, 14.011], [8.411, 7.38, 8.226], [0.661, 9.497, 10.139], [10.443, 9.877, 12.696], [2.642, 1.649, 10.328], [0.404, 7.352, 8.623], [8.251, 6.157, 5.903], [1.647, 2.975, 7.701], [6.047, 0.08, 6.337], [3.377, 8.134, 12.362], [5.942, 1.275, 8.673], [8.268, 4.856, 11.132], [10.173, 9.781, 6.078], [5.233, 0.103, 9.596], [8.738, 3.546, 5.919], [3.687, 0.542, 9.753], [0.667, 8.96, 8.643], [3.512, 2.72, 11.204], [2.538, 9.496, 12.125], [3.825, 2.743, 14.644], [9.234, 7.115, 18.231], [2.014, 4.394, 20.976], [9.011, 4.388, 20.982], [0.262, 0.253, 20.684], [0.267, 6.978, 22.077], [8.928, 0.403, 17.121], [3.408, 9.189, 16.58], [7.265, 5.503, 20.697], [5.449, 1.479, 15.208], [7.265, 0.254, 20.691], [5.516, 5.834, 22.508], [0.246, 2.974, 20.493], [3.763, 1.725, 22.077], [9.017, 1.65, 18.708], [2.012, 0.585, 22.494], [2.036, 4.144, 18.882], [5.511, 3.022, 22.461], [0.282, 9.895, 16.918], [2.022, 8.278, 22.44], [3.781, 8.227, 20.488], [0.258, 1.726, 22.076], [0.87, 7.054, 16.395], [3.772, 6.98, 22.076], [1.976, 6.996, 18.666], [9.018, 8.275, 22.454], [7.109, 1.485, 16.522], [2.018, 5.838, 22.5], [2.005, 3.024, 22.443], [5.517, 9.639, 20.972], [0.43, 8.229, 18.158], [9.014, 0.58, 22.502], [3.766, 0.254, 20.682], [5.522, 8.276, 22.452], [5.547, 5.087, 17.116], [7.382, 8.263, 18.312], [5.517, 4.389, 20.984], [2.07, 9.54, 18.816], [3.605, 2.743, 18.365], [4.143, 6.51, 17.474], [8.331, 3.01, 15.263], [5.508, 0.579, 22.499], [4.204, 1.357, 16.951], [2.406, 5.096, 15.117], [7.261, 1.726, 22.084], [8.294, 8.089, 14.191], [9.013, 9.639, 20.975], [3.665, 4.071, 16.938], [9.02, 5.832, 22.506], [3.771, 2.975, 20.495], [7.366, 3.964, 16.936], [3.769, 5.502, 20.692], [2.194, 0.217, 16.726], [4.55, 0.694, 13.379], [5.463, 3.828, 18.781], [6.64, 2.74, 14.238], [9.004, 3.023, 22.459], [7.259, 2.972, 20.499], [2.015, 9.643, 20.968], [9.008, 4.268, 18.881], [0.263, 5.5, 20.691], [3.693, 8.276, 18.316], [1.793, 1.753, 18.042], [0.091, 2.918, 18.369], [6.952, 6.49, 17.478], [7.568, 9.252, 16.491], [5.558, 9.072, 18.779], [2.101, 5.543, 17.246], [8.636, 5.055, 15.224], [0.261, 8.225, 20.491], [7.269, 6.979, 22.083], [8.887, 5.432, 17.2], [7.271, 8.224, 20.493], [0.785, 2.672, 15.308], [0.288, 4.528, 17.062], [6.133, 4.522, 13.414], [1.711, 0.961, 14.959], [6.622, 7.697, 9.358], [2.748, 1.432, 13.396], [1.271, 6.585, 14.439], [8.894, 0.222, 14.992], [8.946, 9.521, 18.784], [7.38, 2.81, 18.545], [0.032, 0.286, 14.222], [8.623, 6.321, 13.742], [9.517, 3.884, 11.499], [9.856, 2.188, 16.472]]}, "structure_after_r2SCAN": {"cell_angstrom": [10.5, 10.5, 28.0], "elements": "O O O O O O Si Si Si O O O Si O Si Si Si Si O O O O O Si O O O Si O O Si O O O Si O O O Si O O Si O O O O O Si Si O Si O O O O O Si O O Si O Si O Si Si Si O O Si O O O O Hf Hf O Hf Hf O O Hf O O O Hf O O O O O O O Hf O Hf O O O O O Hf Hf O O O Hf Hf Hf O Hf O Hf O O O Hf O Hf O O O O O Hf O O O O O Hf O O Hf O Hf O O O Hf O O Hf Hf O Li O Li O Li Mg Mg O O Mg Li Mg O O", "tags": "11001100000011010001100001110101101101101100000100001011100001010101011112222112122221212122212121222122211211112112121221211112221211111111221211111111111111", "positions_angstrom": [[10.393, 5.712, 13.081], [3.03, 5.151, 10.596], [2.245, 6.961, 6.279], [9.739, 0.756, 5.492], [1.574, 1.073, 11.451], [5.828, 10.257, 11.057], [4.377, 3.445, 7.06], [8.325, 4.834, 6.84], [2.793, 5.748, 7.207], [3.972, 4.904, 6.428], [1.731, 2.239, 9.13], [9.006, 8.667, 5.82], [5.458, 10.045, 12.71], [4.878, 8.564, 12.896], [6.05, 4.673, 9.068], [7.874, 9.475, 14.68], [5.438, 9.182, 6.896], [8.047, 7.608, 6.617], [8.058, 1.578, 7.263], [4.008, 4.65, 12.959], [3.882, 7.685, 10.778], [2.16, 9.079, 8.029], [0.265, 2.458, 7.069], [9.608, 6.411, 8.851], [4.755, 3.789, 8.62], [7.143, 4.071, 10.093], [2.54, 7.136, 13.072], [1.111, 9.95, 11.634], [3.973, 8.956, 6.221], [9.936, 3.107, 13.803], [6.451, 1.424, 7.141], [5.252, 5.064, 15.0], [7.483, 5.367, 12.333], [10.213, 9.863, 7.699], [10.451, 4.151, 12.7], [1.53, 3.76, 12.39], [1.187, 9.284, 5.622], [5.525, 6.067, 9.712], [3.001, 4.143, 11.846], [9.506, 5.06, 7.953], [8.978, 6.119, 10.292], [3.787, 4.387, 14.684], [5.422, 9.258, 8.539], [1.712, 4.614, 7.679], [3.032, 2.526, 6.946], [6.487, 8.022, 6.49], [5.645, 2.652, 6.428], [3.9, 6.338, 9.985], [9.346, 2.083, 6.403], [3.34, 6.514, 8.52], [2.411, 8.58, 6.493], [6.914, 4.845, 7.687], [6.559, 10.25, 13.934], [8.411, 7.38, 8.226], [0.632, 9.51, 10.125], [10.6, 9.618, 12.742], [2.619, 1.635, 10.334], [0.404, 7.352, 8.623], [8.251, 6.157, 5.903], [1.647, 2.975, 7.701], [6.047, 0.08, 6.337], [3.415, 8.136, 12.296], [5.942, 1.275, 8.673], [8.256, 4.818, 11.069], [10.173, 9.781, 6.078], [5.211, 0.104, 9.574], [8.738, 3.546, 5.919], [3.668, 0.555, 9.716], [0.667, 8.96, 8.643], [3.489, 2.695, 11.215], [2.653, 9.513, 11.94], [3.822, 2.754, 14.506], [9.217, 7.13, 18.15], [2.016, 4.412, 20.78], [9.013, 4.406, 20.786], [0.264, 0.271, 20.488], [0.27, 6.996, 21.881], [8.917, 0.416, 16.94], [3.41, 9.172, 16.388], [7.267, 5.522, 20.501], [5.452, 1.497, 15.063], [7.267, 0.272, 20.495], [5.519, 5.852, 22.312], [0.249, 2.993, 20.297], [3.766, 1.743, 21.881], [9.019, 1.65, 18.534], [2.014, 0.603, 22.298], [2.082, 4.195, 18.672], [5.513, 3.04, 22.265], [0.284, 9.905, 16.697], [2.024, 8.296, 22.244], [3.783, 8.245, 20.292], [0.26, 1.744, 21.88], [0.686, 7.023, 16.234], [3.774, 6.998, 21.88], [1.951, 7.047, 18.44], [9.02, 8.293, 22.258], [7.105, 1.503, 16.355], [2.02, 5.856, 22.304], [2.008, 3.043, 22.247], [5.52, 9.658, 20.776], [0.386, 8.266, 17.983], [9.016, 0.598, 22.306], [3.769, 0.272, 20.486], [5.524, 8.294, 22.256], [5.595, 5.147, 16.959], [7.38, 8.282, 18.15], [5.519, 4.407, 20.789], [2.072, 9.573, 18.609], [3.607, 2.8, 18.168], [4.14, 6.498, 17.346], [8.303, 3.071, 15.123], [5.511, 0.598, 22.304], [4.2, 1.369, 16.805], [2.388, 5.188, 14.974], [7.263, 1.744, 21.888], [8.164, 8.135, 13.945], [9.015, 9.657, 20.779], [3.678, 4.079, 16.644], [9.022, 5.85, 22.31], [3.774, 2.994, 20.3], [7.397, 4.008, 16.779], [3.771, 5.52, 20.496], [2.229, 0.223, 16.616], [4.495, 0.697, 13.262], [5.442, 3.859, 18.576], [6.618, 2.772, 14.092], [9.007, 3.041, 22.264], [7.262, 2.991, 20.303], [2.018, 9.662, 20.772], [9.028, 4.286, 18.689], [0.266, 5.519, 20.495], [3.702, 8.281, 18.13], [1.803, 1.788, 17.888], [0.083, 2.914, 18.187], [6.982, 6.541, 17.279], [7.566, 9.256, 16.319], [5.555, 9.098, 18.59], [2.077, 5.57, 17.068], [8.646, 5.118, 15.079], [0.264, 8.243, 20.295], [7.272, 6.998, 21.887], [8.963, 5.491, 17.039], [7.273, 8.242, 20.298], [0.69, 2.548, 15.103], [0.306, 4.499, 16.876], [6.057, 4.532, 13.305], [1.711, 0.936, 14.842], [6.649, 7.722, 9.571], [2.731, 1.497, 13.321], [1.196, 6.612, 14.284], [8.911, 0.202, 14.804], [8.955, 9.542, 18.583], [7.391, 2.824, 18.359], [0.163, -0.136, 14.37], [8.579, 6.359, 13.607], [9.532, 3.862, 11.353], [9.817, 2.203, 16.299]]}, "run_times": ["melt and quench of 2 cells with the learned potential PET-MAD, 64 runs (158 atoms): 2,810 to 4,881 s each on 4 vCPUs (AMD EPYC, Intel Xeon).", "r²SCAN relaxation, 128 runs (158 atoms): 86 to 916 s each on 16 vCPUs (AMD EPYC, Intel Xeon).", "HSE06 single point, 4 runs (158 atoms): 367 to 1,049 s each on 16 vCPUs (AMD EPYC, Intel Xeon)."]}